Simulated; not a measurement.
{"formula": "K2Pa2USe6", "space_group": "C2/m", "property": "Bader charges", "method": {"name": "r²SCAN+rVV10, with Bader's analysis of the density", "program": "our DFT code", "known_error": "In our tests on over 100 crystals, our DFT code's and VASP's mean charges of an element differed by 0.01 e in the median, and by about 0.3 e at most, in perchlorates, where our DFT code's match a calculation with all the electrons."}, "notes": ["A Bader charge is not an oxidation state: in a salt it's usually smaller, and in an alloy it also counts how the atoms share the space.", "Our own script averages the atoms' charges, and gives any maximum of the density on a bond between two like atoms of a non-metal or metalloid to those atoms.", "Electrons between the atoms, as in an electride, count as an atom's unless the density has a maximum there.", "The values leave out spin–orbit coupling.", "The remaining notes are on the crystal's structure and ground state.", "Few compounds of Pa have been made, so a missing competing phase is likelier than usual.", "A partly filled 5f shell has several states in r²SCAN, and a calculation can end in one that is up to 0.1 eV per atom above the lowest, with another gap and another ranking of the magnetic orders.", "The ground state's moments on protactinium and uranium are the spins alone, without the orbital moments that spin–orbit coupling brings. The real moments on protactinium and uranium, and their order, may be quite different, or they may vanish.", "r²SCAN puts the filled 5f levels of protactinium and uranium too high and the empty ones too low, which can close a gap, and then makes its magnetic order unreliable.", "r²SCAN+rVV10 can give a metal moments that are too large, or that the real one lacks, and can choose the wrong order."], "caution": "The crystal's structure or ground state is in some doubt; see the notes after the results.", "values": {"mean_charges_e": {"K": 0.81, "Pa": 1.99, "U": 1.83, "Se": -1.24}, "mean_basin_volumes_Å3": {"K": 22.1, "Pa": 22.4, "U": 22.6, "Se": 39.1}}, "structure": {"cell": {"a": 7.295, "b": 12.589, "c": 8.081, "beta": 107.1}, "sites": [["K", "4g", 0, 0.1674, 0], ["Pa", "4h", 0, 0.3379, 0.5], ["U", "2c", 0, 0, 0.5], ["Se", "4i", 0.264, 0, 0.2853], ["Se", "8j", 0.2354, 0.1706, 0.7074]], "relaxed_in": "r²SCAN+rVV10", "starting_structure": "a calculated one from the Alexandria database"}, "ground_state": {"method": "r²SCAN+rVV10", "program": "our DFT code", "energy_above_hull_meV_per_atom": 51, "magnetic_order": "ferromagnetic", "kind_of_order_is_decided_in_this_method": false}, "notes_on_the_results": {"notes": ["The basins leave out 2% of the cell, where the density is under 0.001 electrons per bohr³.", "The remaining notes are on the crystal's structure and ground state.", "The magnetic order is undecided, since the lowest states are too close to rank with confidence.", "Spin–orbit coupling takes the ground state's density of states at the Fermi level from 0.23 to 0.41 per eV per atom."]}, "run_times": {"this_property": ["Our DFT code, r²SCAN+rVV10 single point with Bader charges (11 atoms, 294 k-points, spin-polarised): 5.6 min on 16 vCPUs (Intel Xeon)."]}}